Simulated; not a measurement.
{"formula": "VNiPt6", "space_group": "P4/mmm", "property": "orbital make-up of the electronic states", "method": {"name": "r²SCAN, with Löwdin's projections of the states", "program": "our DFT code", "known_error": "In our tests on 61 crystals, our DFT code and VASP agreed within 0.05 eV on a centre and 1 point on a share nine times in ten, but another choice of orbitals often changes a share by 10 to 60% of itself, and typically moves a centre by 0.1 eV, or by 0.3 for an early metal's d and 0.7 for a metal's p."}, "notes": ["Our DFT code projects the states on free atoms' orbitals, made orthogonal by Löwdin's method, and our own script averages over energy, so counts and shares are approximate.", "A shell's centre is the mean energy of the middle 80% of its filled states, over all its element's atoms, and its marks are the means around their 10% and 90% points. Its count includes its share of the bonds, so a formally empty shell has one too.", "Energies are from the Fermi level, and states are counted down to −12 eV, or −17 for V 3d. A shell may have gaps between its marks, so its centre is a mean and needn't be a level. Weight in a distant band can pull a mark far out, and the centre too.", "Densities of states are of both spins, and are converged to about 5%, except beside narrow peaks and in dips. Those at the Fermi level are averaged over about 0.1 eV, so beside a steep edge they take in its tail.", "The rest of the states lies in shells that aren't named, such as most elements' outer s, or in no orbital, as between the atoms. Most metals' empty p shells aren't projected on, so their neighbours' counts and shares take in part of that weight.", "These states are calculated without spin–orbit coupling, which would split Pt 5d.", "The remaining notes are on the crystal's structure and ground state.", "r²SCAN can give a metal moments that are too large, or that the real one lacks, and can choose the wrong order."], "values": {"filled_shells": {"V 3d": {"electrons_per_atom": 3.7, "centre_eV": -2.47, "lower_mark_eV": -5.9, "upper_mark_eV": -0.3}, "Ni 3d": {"electrons_per_atom": 8.7, "centre_eV": -1.89, "lower_mark_eV": -4.1, "upper_mark_eV": -0.4}, "Pt 5d": {"electrons_per_atom": 8.9, "centre_eV": -3.79, "lower_mark_eV": -6.3, "upper_mark_eV": -1.1}}, "states_at_the_fermi_level_per_eV_per_atom": 1.0, "mean_states_per_eV_per_atom_in_ranges_from_the_fermi_level": {"−1.5 to 0 eV": 1.13, "−0.3 to 0 eV": 1.08, "0 to 0.3 eV": 0.96, "0 to 1.5 eV": 0.79}, "shares_at_the_fermi_level_percent": {"Pt 5d": 65, "V 3d": 15, "Ni 3d": 14, "the rest": 6}, "states_at_the_fermi_level_per_eV_per_atom_of_its_element": {"V 3d": 1.23, "Ni 3d": 1.14, "Pt 5d": 0.86}}, "structure": {"cell": {"a": 3.875, "c": 7.725}, "sites": [["V", "1a", 0, 0, 0], ["Ni", "1b", 0, 0, 0.5], ["Pt", "1c", 0.5, 0.5, 0], ["Pt", "1d", 0.5, 0.5, 0.5], ["Pt", "4i", 0, 0.5, 0.248]], "relaxed_in": "r²SCAN", "starting_structure": "a calculated one from the Alexandria database"}, "ground_state": {"method": "r²SCAN", "program": "our DFT code", "energy_above_hull_meV_per_atom": 0, "magnetic_order": "antiferromagnetic"}, "notes_on_the_results": {"notes": ["Within 1.5 eV of the Fermi level the density of states, per eV and atom and averaged over about 0.1 eV, is highest (1.44) at −1.05 eV. Within 1.5 eV of the Fermi level it is lowest (0.63) at +0.95 eV."]}, "run_times": {"this_property": ["Our DFT code, r²SCAN single point with density of states (16 atoms, 245 k-points, 1,296-point k-mesh for the density of states, spin-polarised): 57 s on 16 vCPUs (AMD EPYC)."]}}